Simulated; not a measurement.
{"formula": "KGaSnSe4", "space_group": "I222", "property": "an insulator's quasiparticle gap, as photoemission measures it", "method": {"name": "G₀W₀, starting from the crystal as relaxed in r²SCAN+rVV10", "program": "dft", "settings": {"start": "r²SCAN"}, "as_run": ["G₀W₀ from r²SCAN, by the DFT code, on the structure that r²SCAN+rVV10 relaxed in the DFT code, with the screening's full dependence on frequency and without spin–orbit coupling or phonons."], "by_quantity": ["band gap, least direct gap: G₀W₀ from r²SCAN"], "in_general": "One step of many-body perturbation theory corrects a starting functional's band edges for screened exchange and correlation. Excitons, phonons and spin–orbit coupling, which usually lower absorption edges, are left out. Started from r²SCAN it averaged 0.1 eV above 24 simple solids' measured gaps, and started from HSE06 0.3, scattering by 0.2. From r²SCAN, shallow filled d levels left gaps too narrow, by 1.4 eV in CuCl and 0.5 in ZnO, probably partly because our basis is incomplete. The DFT code calculates the quasiparticle levels. Our own scripts extrapolate them in plane waves and k-points, interpolate the corrections onto the crystal's denser bands, and for heavy atoms may estimate spin–orbit coupling from its effect in r²SCAN.", "caveats": ["The real crystal is tetragonal, of the TlSe type, with Ga and Sn mixed on one site and half its K sites empty. This is an ordered model of it, in I222."]}, "notes": ["G₀W₀ from r²SCAN, by the DFT code, on the structure that r²SCAN+rVV10 relaxed in the DFT code, with the screening's full dependence on frequency and without spin–orbit coupling or phonons."], "caution": "Some of these results are doubtful; see the notes after them.", "structure": {"cell": {"a": 6.434, "b": 8.118, "c": 8.126}, "sites": [["K", "2a", 0, 0, 0], ["Ga", "2c", 0, 0, 0.5], ["Sn", "2d", 0, 0.5, 0], ["Se", "8k", 0.2368, 0.1676, 0.662]], "relaxed_in": "r²SCAN+rVV10", "starting_structure": "a guess, made by ordering the partly filled sites of an entry of the Crystallography Open Database"}, "values": {"band_gap_by_G₀W₀_from_r²SCAN_in_eV": 3.27, "least_direct_gap_by_G₀W₀_from_r²SCAN_in_eV": 3.3, "excess_of_the_least_direct_gap_over_the_band_gap_by_G₀W₀_from_r²SCAN_in_eV": 0.03}, "notes_on_the_results": {"notes": ["Band gap by G₀W₀: 3.27 eV, indirect, from a point near k = (0, 0.29, 0.26) to the zone-boundary point k = (0, 0, 1). The least direct gap is 3.30 eV, at the zone-boundary point k = (0, 0, 1). Other k-points, in another valley or along a flat band, lie so near an edge in energy that whether the gap is direct is too close to tell. Taken at face value, the valence band is 0.03 eV lower at the zone-boundary point k = (0, 0, 1) than at a point near k = (0, 0.29, 0.26). In r²SCAN+rVV10 the valence-band top is at the zone-boundary point k = (0, 0, 1), where G₀W₀'s band is too near its own top to tell which is higher. Here k is in the reciprocal axes of the conventional cell.", "In r²SCAN without rVV10, G₀W₀'s two edge states lie 2.04 eV apart. With bare exact exchange in place of r²SCAN's exchange and correlation they would lie 8.2 eV apart, so screening takes back 4.9 eV. The quasiparticles' weights Z are 0.77 at the top and 0.80 at the bottom.", "Convergence: 64 k-points, with the screening and the empty bands cut off at 100 eV, give an unconverged 3.19 eV. Extrapolating the mesh, from 24 and 64 points, changes that by +0.01 eV. Extrapolating the basis, by runs with harder PAW files and cutoffs of up to 260 eV on a coarser mesh, and by a remainder that is fitted to higher cutoffs in small cells, changes it by +0.07 eV. An edge lies between the mesh's points, where the correction is interpolated. The numerical error is about ±0.05 eV, mostly from the basis.", "Spin–orbit coupling changes r²SCAN's gap by under 0.02 eV. Its effect varies with k, and applied point by point it would leave G₀W₀ with about 3.24 eV."], "on_the_method": {"caveats": ["An edge lies between the mesh's points, where the correction is interpolated. The numerical error is about ±0.05 eV, mostly from the basis."], "uncertainty_of_the_calculation": {"band gap": "0.05 eV"}}}, "run_times": {"this_calculation": ["G₀W₀@r²SCAN quasiparticle energies with their ground state, 4 runs (7 atoms): from 8 s (4 k-points, 532 bands, 100 eV screening cutoff) to 31 s (24 k-points, 532 bands, 100 eV screening cutoff) on 4 vCPUs (AMD EPYC), summing to 84 s.", "G₀W₀@r²SCAN quasiparticle energies with their ground state, 2 runs (7 atoms): 23 s (4×4×4 k-mesh, 532 bands, 100 eV screening cutoff) and 43 s (4 k-points, 2,078 bands, 260 eV screening cutoff) on 16 vCPUs.", "r²SCAN+rVV10 single point with band energies, 2 runs (7 atoms, 45 k-points): 4 s (bands at 1 k-point) and 5 s (bands at 5 k-points) on 4 vCPUs (AMD EPYC).", "r²SCAN single point, 2 runs (7 atoms): 6 s (45 k-points) and 10 s (192 k-points) on 4 vCPUs (AMD EPYC).", "r²SCAN single point with band energies, 3 runs (7 atoms, 45 k-points): from 4 s (bands at 1 k-point) to 10 s (bands at 51 k-points) on 4 vCPUs (AMD EPYC), summing to 20 s.", "r²SCAN+SOC single point with band energies (7 atoms, 45 k-points, with a search for the band edges over many further k-points): 28 s on 16 vCPUs (AMD EPYC).", "Together these used 34 vCPU-minutes."]}}